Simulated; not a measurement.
{"formula": "Na4GaRh3S8", "space_group": "R-3m", "property": "spin–orbit splittings at the band edges", "method": {"name": "r²SCAN with spin–orbit coupling", "program": "dft", "known_error": "In our tests on 11 semiconductors with no atom heavier than tellurium, r²SCAN's split-off energies were typically 5% under the measured ones (in Carrier and Wei, arXiv:cond-mat/0403409), while its gaps are usually too narrow, and its spin splittings have had only one test against measurement (Sakano et al., arXiv:1205.3005)."}, "notes": ["The bands, and so the gap, were made self-consistent with spin–orbit coupling, with no atom moved.", "The crystal has an inversion, which with time reversal keeps every level twofold, so no band's spins are split.", "Coordinates of k are in the reciprocal axes of the conventional cell.", "The remaining notes are on the crystal's structure and ground state.", "The gap in r²SCAN is typically 20 to 30% too narrow, by our tests."], "structure": {"cell": {"a": 7.207, "c": 19.038}, "sites": [["Na", "3a", 0, 0, 0], ["Na", "9e", 0.5, 0, 0], ["Ga", "3b", 0, 0, 0.5], ["Rh", "9d", 0.5, 0, 0.5], ["S", "6c", 0, 0, 0.2295], ["S", "18h", 0.1632, 0.8368, 0.1012]], "relaxed_in": "r²SCAN", "starting_structure": "a calculated one from the Alexandria database"}, "values": {"r²SCAN_gap_without_the_coupling_eV": 1.28, "r²SCAN_gap_with_the_coupling_eV": 1.28, "valence_top_at": "Γ", "conduction_bottom_at": "zone-boundary point k = (0, 0.5, 1)", "valence_spin_splitting_meV": 0, "valence_spin_splitting_coefficient_α_eV_Å": 0, "conduction_spin_splitting_meV": 0, "conduction_spin_splitting_coefficient_α_eV_Å": 0}, "ground_state": {"method": "r²SCAN", "program": "dft", "energy_above_hull_meV_per_atom": 23, "magnetic_order": "none"}, "notes_on_the_results": {"notes": ["Without the coupling, the conduction edge at the zone-boundary point k = (0, 0.5, 1) has three levels within 234 meV. With it, the second pair of levels there lies 92 meV higher than the first, and the third 230 meV higher. The closest fit to one threefold level has a split-off energy of under 1 meV. That doesn't count as a value, since unrelated levels can fit so small an energy by chance.", "Without the coupling, the valence edge isn't a threefold level that lies clear of the other bands, so it gets no split-off energy."]}, "run_times": {"this_property": ["r²SCAN+SOC single point with band energies (16 atoms, 50 k-points, with a search for the band edges over many further k-points): 16 s on 16 vCPUs (Intel Xeon)."]}}